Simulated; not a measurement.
{"formula": "Ca2ZrNi9", "space_group": "R-3m", "property": "plasma frequency and Fermi velocity", "method": {"name": "r²SCAN", "program": "The DFT code and BoltzTraP2 26.3.1", "known_error": "In our tests on 28 metals, its plasma frequencies missed the measured ones by 13% in the median and were mostly too high, most of all in the magnets Fe and FeSn, at 1.7 and 2.6 times the measured."}, "notes": ["BoltzTraP2 interpolated the bands from 396 irreducible k-points. The sums over the Fermi surface are at 300 K, without spin–orbit coupling. The plasma frequency is Drude's, unscreened. All electrons are taken to have one mean free path λ, which isn't calculated. Correlations that make electrons heavier are left out.", "These are the figures of the magnetic order that is given, and can change much with that order."], "caution": "The crystal's structure or ground state is in some doubt; see the notes after the results.", "structure": {"cell": {"a": 4.836, "c": 24.304}, "sites": [["Ca", "6c", 0, 0, 0.1406], ["Zr", "3a", 0, 0, 0], ["Ni", "3b", 0, 0, 0.5], ["Ni", "6c", 0, 0, 0.3331], ["Ni", "18h", 0.1662, 0.8338, 0.4126]], "relaxed_in": "r²SCAN", "starting_structure": "a calculated one from the Alexandria database"}, "values": {"plasma_frequency_eV": 2.94, "rms_fermi_velocity_1e5_m_per_s": 2.58, "resistivity_times_mean_free_path_1e-16_ohm_m2": 16.0, "lowest_plasma_frequency_eV": 2.77, "highest_plasma_frequency_eV": 3.02, "resistivity_times_mean_free_path_along_best_axis_1e-16_ohm_m2": 15.3, "resistivity_times_mean_free_path_along_worst_axis_1e-16_ohm_m2": 17.6, "spin_polarisation_of_current_percent": 16}, "ground_state": {"method": "r²SCAN", "program": "dft", "energy_above_hull_meV_per_atom": 49, "magnetic_order": "ferromagnetic", "kind_of_order_is_decided_in_this_method": false}, "notes_on_the_results": {"notes": ["The plasma frequency is 3.02 eV in the ab plane and 2.77 along c, with a root mean square of 2.94.", "The resistivity times λ is 15.3 × 10⁻¹⁶ Ω m² in the ab plane and 17.6 along c, with a harmonic mean of 16.0.", "The mean plasma frequency is 2.23 eV for the majority spin and 1.91 eV for the minority spin, which add in squares. In these sums the two spins have 0.24 and 0.44 states per eV and atom, with root-mean-square velocities of 3.29 and 2.09 × 10⁵ m/s. With one relaxation time, the current's spin polarisation is 16%, in favour of the majority spin.", "The remaining notes are on the crystal's structure and ground state.", "The magnetic order is undecided, since the lowest states are too close to rank with confidence. DFT often gives a metal weak moments that the real one lacks, so this one's may not be real."]}, "run_times": {"this_property": ["r²SCAN single point with band energies, 5 runs (12 atoms, 578 k-points, spin-polarised): from 20 s (bands at 58 k-points) to 54 s (bands at 396 k-points) on 16 vCPUs, summing to 3.2 min.", "BoltzTraP2, band interpolation and Boltzmann transport, 3 runs (12 atoms, 19 bands): from 5 s (58 irreducible k-points) to 8 s (396 irreducible k-points) on 4 vCPUs (AMD EPYC), summing to 18 s.", "Together these used 52 vCPU-minutes."]}}